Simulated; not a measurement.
{"formula": "Sr2AlGeP", "space_group": "P2_1/m", "property": "lattice thermal conductivity", "of": {"temperature_K": 600}, "method": {"name": "the phonons' Boltzmann equation with three-phonon, four-phonon and isotope scattering, and wave-like tunnelling between branches, on forces from r²SCAN+rVV10", "program": "The DFT code, phono3py 4.13 and FourPhonon 1.3, with our own scripts for the force constants", "known_error": "In our test of r²SCAN near 300 K on 44 crystals that are bonded in three dimensions, it lay typically 13% above single crystals' measured values and 50% above polycrystals', and one in ten was off by a factor of 2."}, "notes": ["The crystal is taken as perfectly ordered, and any mixing of its elements on one kind of site, as in a solid solution, would usually lower the conductivity, and greatly if their masses differ widely.", "The conductivity is a mean over directions, for the perfect lattice as it is at 0 K, whether or not that survives to this temperature.", "The force constants were fitted to the forces in 142 randomly displaced supercells, with Born charges found by perturbation theory with r²SCAN.", "The strongest bonds set the cubic forces' share, which says little of a loosely held atom.", "The carriers' medians are weighted by the heat that each mode carries, and that of the free path needn't be the product of the other two. These medians follow whichever modes still carry the heat, so more scattering can raise them.", "The carriers' speed along a direction is only its part that way, and the figures that name no direction are of the mean.", "Branches are counted from the lowest at each wavevector.", "The phonons' mesh has 945 wavevectors, and a listed mode's share of the heat is that of all its equivalent wavevectors together. The modes nearest Γ also stand for the longer waves that the mesh misses, so their shares, and those of the lowest frequencies, depend on the mesh. The four-phonon rates are sampled at random, so the lifetime and share of a mode that is scattered mostly that way can be far off.", "Tunnelling between branches is in the conductivity, and is left out of the shares of the heat and of the medians.", "An element's sites are numbered in the order in which the structure lists them.", "Wavevectors q are in the reciprocal axes of the conventional cell."], "caution": "The crystal's structure or ground state is in some doubt; see the notes after the results.", "values": {"conductivity_W_per_m_K": 1.3, "conductivity_by_axis_W_per_m_K": {"a": 0.92, "b": 2.1, "c": 0.8}, "principal_conductivities_W_per_m_K": [0.79, 0.98, 2.1], "isotopically_pure_conductivity_W_per_m_K": 1.3, "conductivity_in_100_nm_grains_W_per_m_K": 1.1, "conductivity_by_axis_within_one_100_nm_grain_W_per_m_K": {"a": 0.71, "b": 1.8, "c": 0.64}, "frequency_below_which_heat_is_carried_in_100_nm_grains_cm-1": {"50%": 57, "90%": 123}, "percent_of_heat_by_the_lowest_three_branches_in_100_nm_grains": 57, "lattice_thermal_diffusivity_mm2_per_s": 0.91, "isochoric_heat_capacity_MJ_per_m3_K": 1.43, "heat_carriers": {"median_free_path_nm": 11, "median_speed_km_per_s": 2.2, "median_lifetime_ps": 4.5, "percent_of_heat_capacity_that_carries_half_the_heat": 1.3}, "heat_carriers_along_the_best_direction": {"median_speed_km_per_s": 1.7, "median_lifetime_ps": 3.4, "percent_of_heat_capacity_that_carries_half_the_heat": 1.7}, "heat_carriers_along_the_worst_direction": {"median_speed_km_per_s": 1.5, "median_lifetime_ps": 7.5, "percent_of_heat_capacity_that_carries_half_the_heat": 0.35}, "frequency_below_which_heat_is_carried_cm-1": {"50%": 46, "90%": 115}, "percent_of_heat_by_frequency_cm-1": {"0 to 20": 10, "20 to 40": 35, "40 to 60": 18, "60 to 80": 13, "80 to 100": 9, "100 to 120": 6, "120 to 140": 4, "140 to 160": 2, "over 160": 4}, "percent_of_heat_by_branch": {"1": 17, "2": 24, "3": 24, "4": 5, "5": 4, "6": 3, "7 to 30": 23}, "modes_that_carry_the_most_heat": [{"branch": 3, "at": "q = (0, 1/15, 0)", "equivalent_wavevectors": 2, "frequency_cm-1": 28, "speed_km_per_s": 5.2, "lifetime_ps": 28, "percent_of_heat": 4.0}, {"branch": 3, "at": "q = (1/9, 1/15, 0)", "equivalent_wavevectors": 4, "frequency_cm-1": 34, "speed_km_per_s": 4.7, "lifetime_ps": 15, "percent_of_heat": 2.8}, {"branch": 3, "at": "q = (0, 0, 1/7)", "equivalent_wavevectors": 2, "frequency_cm-1": 22, "speed_km_per_s": 4.0, "lifetime_ps": 31, "percent_of_heat": 2.6}, {"branch": 2, "at": "q = (0, 1/15, 1/7)", "equivalent_wavevectors": 4, "frequency_cm-1": 20, "speed_km_per_s": 2.7, "lifetime_ps": 36, "percent_of_heat": 2.3}, {"branch": 2, "at": "q = (1/9, 0, 0)", "equivalent_wavevectors": 2, "frequency_cm-1": 13, "speed_km_per_s": 2.5, "lifetime_ps": 69, "percent_of_heat": 2.0}, {"branch": 1, "at": "q = (1/9, 0, 0)", "equivalent_wavevectors": 2, "frequency_cm-1": 12, "speed_km_per_s": 2.3, "lifetime_ps": 70, "percent_of_heat": 1.7}, {"branch": 3, "at": "q = (1/9, 0, −1/7)", "equivalent_wavevectors": 2, "frequency_cm-1": 24, "speed_km_per_s": 3.9, "lifetime_ps": 22, "percent_of_heat": 1.6}, {"branch": 2, "at": "q = (1/9, 1/15, −1/7)", "equivalent_wavevectors": 4, "frequency_cm-1": 21, "speed_km_per_s": 2.5, "lifetime_ps": 26, "percent_of_heat": 1.4}], "heat_capacity_weighted_anharmonic_linewidth_percent_of_frequency": 3.4, "cubic_forces_at_classical_thermal_displacements_percent_of_harmonic": 27, "four_phonon_percent_of_heat_carrying_phonons_scattering": 16, "tunnelling_percent_of_conductivity": 11}, "structure": {"cell": {"a": 7.521, "b": 4.246, "c": 9.296, "beta": 107.16}, "sites": [["Sr", "2e", 0.176, 0.25, 0.4004], ["Sr", "2e", 0.2295, 0.25, 0.9625], ["Al", "2e", 0.5078, 0.25, 0.7311], ["Ge", "2e", 0.6812, 0.25, 0.3031], ["P", "2e", 0.8235, 0.25, 0.8238]], "relaxed_in": "r²SCAN+rVV10", "starting_structure": "a calculated one from the Alexandria database"}, "ground_state": {"method": "r²SCAN+rVV10", "program": "dft", "energy_above_hull_meV_per_atom": 47, "magnetic_order": "none"}, "notes_on_the_results": {"notes": ["The direction of the lowest principal value lies 18° from c.", "The conductivity would be 22% higher without four-phonon scattering, and 3% lower in the relaxation-time approximation.", "Our own correction for the longest sound waves, which phono3py's mesh samples poorly, gives 11% of the conductivity.", "The grains' walls are taken to scatter every phonon. The conductivity in grains includes 0.14 W/(m K) of tunnelling, which was calculated again with the walls' scattering added to the modes' widths. The values by axis within one grain include tunnelling.", "Tunnelling isn't calculated again for the mean values without four-phonon scattering and with one isotope of each element, but is held at 0.14 W/(m K).", "By the fitted force constants, the lowest optical mode at Γ is 64 cm⁻¹, moving the atoms mostly along b, with 68% of its kinetic energy on Sr (35% on Sr2 and 33% on Sr1), 12% on Ge and 12% on P; and the lowest mode of the waves that double the cell, at q = (0, 0, 1/2), is 35 cm⁻¹, moving the atoms mostly along a, with 48% of its kinetic energy on Sr (40% on Sr2), 28% on Ge, 12% on Al and 12% on P. Under 40 cm⁻¹ the fit can be off by tens of cm⁻¹, and can hide a weak instability. A mode can be low because its atoms are heavy, so these shares needn't show which atom is held most loosely.", "A separate calculation of its harmonic spectrum, by frozen waves, found no imaginary mode at its own wavevectors.", "The remaining notes are on the crystal's structure and ground state.", "In r²SCAN+rVV10, a gap as narrow as this crystal's is often half the real one, or less."]}, "run_times": {"this_property": ["Drawing of randomly displaced supercells: 1 s on 4 vCPUs (AMD EPYC).", "r²SCAN+rVV10 single point, 146 runs: from 14 s (30 atoms, 24 k-points) to 85 s (50 atoms, 18 k-points) on 16 vCPUs (AMD EPYC), summing to 65 min.", "r²SCAN DFPT permittivity and Born charges with their ground state (10 atoms, 84 k-points, 360-point k-mesh for the density and further k-points of its own for the field's response): 1.8 min on 16 vCPUs (AMD EPYC).", "phono3py and FourPhonon, phonon Boltzmann transport with three-phonon scattering and randomly sampled four-phonon processes, after a fit of force constants to given forces (10 atoms, 945 three-phonon q-points): 4.5 min on 16 vCPUs (AMD EPYC).", "Together these used 19 vCPU-hours."]}}